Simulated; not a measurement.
{"formula": "BaCuGaF6", "space_group": "C2", "property": "orbital make-up of the electronic states", "method": {"name": "r²SCAN, with Löwdin's projections of the states", "program": "our DFT code", "known_error": "In our tests on 61 crystals, our DFT code and VASP agreed within 0.05 eV on a centre and 1 point on a share nine times in ten, but another choice of orbitals often changes a share by 10 to 60% of itself, and typically moves a centre by 0.1 eV, or by 0.3 for an early metal's d and 0.7 for a metal's p."}, "notes": ["Our DFT code projects the states on free atoms' orbitals, made orthogonal by Löwdin's method, and our own script averages over energy, so counts and shares are approximate.", "A shell's centre is the mean energy of the middle 80% of its filled states, over all its element's atoms, and its marks are the means around their 10% and 90% points. Its count includes its share of the bonds, so a formally empty shell has one too.", "What a shell has below the lowest energy that is counted, as in the 2s bands of N, O and F, is left out, so its count can be short.", "Energies are from the valence-band top, and states are counted down to −12 eV, or −17 for Ba 5p and Ga 4s. A shell may have gaps between its marks, so its centre is a mean and needn't be a level. Weight in a distant band can pull a mark far out, and the centre too.", "The shares of the highest filled and the lowest empty state are means over any states that are degenerate with them. Those within 0.3 eV can differ, since a flatter band nearby can outweigh that state.", "The empty d shell of Ba is projected on for the shares, and not for the counts.", "The d shell of Ba is wide enough to take in part of the neighbours' states, so its weight in the filled states can be too high.", "These states are calculated without spin–orbit coupling, which would split Ba 5p.", "The remaining notes are on the crystal's structure and ground state.", "r²SCAN puts Cu's and Ag's filled d levels too high, so such a compound's gap is typically 1 to 2 eV too narrow, and can close."], "caution": "Some of these results are doubtful; see the notes after them.", "values": {"filled_shells": {"Ba 5p": {"electrons_per_atom": 5.9, "centre_eV": -13.04, "lower_mark_eV": -13.1, "upper_mark_eV": -11.9}, "Cu 3d": {"electrons_per_atom": 9.8, "centre_eV": -0.58, "lower_mark_eV": -1.4, "upper_mark_eV": -0.1}, "Ga 4s": {"electrons_per_atom": 0.4, "centre_eV": -9.18, "lower_mark_eV": -9.3, "upper_mark_eV": -8.7}, "Ga 4p": {"electrons_per_atom": 0.6, "centre_eV": -7.3, "lower_mark_eV": -7.7, "upper_mark_eV": -5.7}, "F 2p": {"electrons_per_atom": 5.6, "centre_eV": -5.96, "lower_mark_eV": -7.8, "upper_mark_eV": -5.0}}, "shares_within_0.3_eV_of_the_valence_band_top_percent": {"Cu 3d": 82, "F 2p": 8, "Ba 5d": 1, "the rest": 9}, "shares_within_0.3_eV_of_the_conduction_band_bottom_percent": {"Cu 3d": 12, "Ga 4s": 9, "F 2p": 6, "Ga 4p": 1, "Ba 5d": 1, "the rest": 72}, "shares_of_the_highest_filled_state_percent": {"Cu 3d": 85, "F 2p": 9, "the rest": 7}, "shares_of_the_lowest_empty_state_percent": {"Cu 3d": 14, "Ga 4s": 9, "F 2p": 5, "the rest": 72}}, "structure": {"cell": {"a": 5.566, "b": 9.66, "c": 5.245, "beta": 92.63}, "sites": [["Ba", "2a", 0, 0, 0], ["Cu", "2b", 0, 0.3341, 0.5], ["Ga", "2b", 0, 0.678, 0.5], ["F", "4c", 0.1785, 0.543, 0.3359], ["F", "4c", 0.1846, 0.821, 0.3366], ["F", "4c", 0.2258, 0.693, 0.7764]], "relaxed_in": "r²SCAN", "starting_structure": "a calculated one from the Alexandria database"}, "ground_state": {"method": "r²SCAN", "program": "our DFT code", "energy_above_hull_meV_per_atom": 127, "magnetic_order": "none"}, "notes_on_the_results": {"notes": ["The highest energy at which Ba 5p holds most of the states is −12.93 eV, and the next band begins 3.60 eV above that.", "The rest of the states lies in shells that aren't named, such as most elements' outer s, or in no orbital, as between the atoms. At the conduction-band bottom it is so large that the named shells are a poor description. Most metals' empty p shells aren't projected on, so their neighbours' counts and shares take in part of that weight."]}, "run_times": {"this_property": ["Our DFT code, r²SCAN single point with density of states, 2 runs (9 atoms, 5×5×5 k-mesh, 1,584-point k-mesh for the density of states): 29 to 35 s each on 16 vCPUs (AMD EPYC).", "Of these, the runs added for the analysis of the shells (methods run: r²SCAN) used 9.3 vCPU-minutes.", "Of these, the runs added for the analysis of the band edges (methods run: r²SCAN) used 7.7 vCPU-minutes.", "A calculation may also rest on runs that weren't added for it."]}}